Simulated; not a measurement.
{"formula": "WN2", "space_group": "Fd-3m", "property": "surface energy and band edges", "of": {"face": "(1 1 1)", "terminations": ["N, with W at 1.84 Å beneath it as cut", "W, with 3 N at 0.61 Å beneath it as cut"]}, "method": {"name": "r²SCAN on a slab", "program": "dft"}, "notes": ["The cut breaks 3.2 W–N (1.84 Å) bonds per nm², for the two new faces together.", "The slab's two sides differ, so its energy and stress are their means, and any pair of numbers is in the order of the terminations.", "The slab is bare and stoichiometric. A learned potential (PET-OMat) chose its cut.", "The values leave out spin–orbit coupling."], "caution": "Some of these results are doubtful; see the notes after them.", "structure": {"origin_choice": 2, "cell": {"a": 8.504}, "sites": [["W", "8a", 0.125, 0.125, 0.125], ["N", "16c", 0, 0, 0]], "relaxed_in": "r²SCAN", "starting_structure": "a calculated one from the Materials Project", "slab": {"atoms": 30, "thickness_A": 24.5, "surface_cell": {"a": 6.01, "b": 6.01, "gamma": 120.0}}}, "values": {"mean_surface_energy_J_per_m2": null, "ionisation_energy_eV": null, "electron_affinity_eV": null}, "ground_state": {"method": "r²SCAN", "program": "dft", "energy_above_hull_meV_per_atom": 166, "magnetic_order": "none"}, "notes_on_the_results": {"notes": ["As cut, the slab has an electric field inside, from a polar cut or from charge that passes between its sides, and it wasn't relaxed. Another termination of this face needn't have one. Such a field tilts a slab's levels, and makes its energy depend on its thickness. So its figures are unreliable, and none is given as a value.", "The remaining notes are on the crystal's structure and ground state.", "The crystal's relaxation moved far from the starting structure.", "The crystal's relaxation began in space group I-42d with 6 atoms in the primitive cell, and ended within 0.03 Å of the higher symmetry of space group Fd-3m.", "Another structure of this formula, one from the Materials Project in space group P6_3/mmc, lies 59 meV per atom below the crystal.", "At its size, the gap in r²SCAN is typically 20 to 40% too narrow, by our tests, and can be under half the real one."], "on_the_method": {"known_error": "None applies, since it gives no value."}}, "run_times": {"this_property": ["The learned potential PET-OMat, first guess at the structure, which DFT may not use (6 atoms): 8 s on 4 vCPUs (AMD EPYC).", "The learned potential PET-OMat, screening and relaxations of candidate slabs, 3 runs (at most 128 atoms): from 2.1 min (1 face) to 5.8 min (7 faces) on 16 vCPUs (AMD EPYC), summing to 11 min.", "r²SCAN relaxation in a fixed cell, 7 runs (cell with vacuum): from 58 s (48 atoms, 9 k-points, 8 steps) to 3.2 min (84 atoms, 12 k-points, 7 steps) on 16 vCPUs (AMD EPYC), summing to 13 min.", "r²SCAN single point, 19 runs: from 13 s (36 atoms, 6 k-points, cell with vacuum) to 5.5 min (84 atoms, 30 k-points, cell with vacuum) on 16 vCPUs (AMD EPYC), summing to 26 min.", "r²SCAN single point, 5 runs: from 12 s (6 atoms, 175 k-points) to 42 s (6 atoms, 1,134 k-points) on 4 vCPUs (AMD EPYC), summing to 1.9 min.", "r²SCAN single point with band energies, 3 runs (cell with vacuum): from 86 s (60 atoms, 15 k-points, bands at 17 k-points) to 4.1 min (84 atoms, 27 k-points, bands at 11 k-points) on 16 vCPUs (AMD EPYC), summing to 7.6 min.", "r²SCAN single point with band energies (6 atoms, 5×5×5 k-mesh, bands at 1 k-point): 7 s on 4 vCPUs (AMD EPYC).", "HSE06 single point with band energies (6 atoms, 5×5×5 k-mesh, bands at 1 k-point): 19 s on 16 vCPUs (AMD EPYC).", "HSE06 single point (6 atoms, 5×5×5 k-mesh): 19 s on 16 vCPUs (AMD EPYC).", "HSE06 single point, 3 runs (cell with vacuum): from 89 s (48 atoms, 4 k-points) to 13 min (60 atoms, 8 k-points) on 16 vCPUs (AMD EPYC), summing to 16 min.", "Together these used 20 vCPU-hours.", "These runs were for 6 cuts of its faces together."]}}